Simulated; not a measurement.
{"formula": "Rb3Ce2SnS6", "space_group": "C2/m", "property": "orbital make-up of the electronic states", "method": {"name": "r²SCAN+rVV10, with Löwdin's projections of the states", "program": "our DFT code", "known_error": "In our tests on 61 crystals, our DFT code and VASP agreed within 0.05 eV on a centre and 1 point on a share nine times in ten, but another choice of orbitals often changes a share by 10 to 60% of itself, and typically moves a centre by 0.1 eV, or by 0.3 for an early metal's d and 0.7 for a metal's p."}, "notes": ["Our DFT code projects the states on free atoms' orbitals, made orthogonal by Löwdin's method, and our own script averages over energy, so counts and shares are approximate.", "A shell's centre is the mean energy of the middle 80% of its filled states, over all its element's atoms, and its marks are the means around their 10% and 90% points. Its count includes its share of the bonds, so a formally empty shell has one too.", "Densities of states are of both spins, and are converged to about 5%, except beside narrow peaks and in dips. Those at the Fermi level are averaged over about 0.1 eV, so beside a steep edge they take in its tail.", "The empty d shell of Rb isn't projected on, though those of Ca, Sr and Ba are. So the other atoms' figures take in part of that weight, and can read up to about a fifth higher than they would beside one of those three.", "Most metals' empty p shells aren't projected on, so their neighbours' counts and shares take in part of that weight.", "The d shell of Ce is wide enough to take in part of the neighbours' states, so its weight in the filled states and at the Fermi level can be too high.", "These states are calculated without spin–orbit coupling, which would split Ce 4f, Rb 4p and Sn 5p.", "The remaining notes are on the crystal's structure and ground state.", "r²SCAN leaves the 4f electron of trivalent Ce at the Fermi level, which can make an insulator a metal. A partly filled 4f shell has several states in r²SCAN, and a calculation can end in one that is up to 0.1 eV per atom above the lowest.", "r²SCAN+rVV10 can give a metal moments that are too large, or that the real one lacks, and can choose the wrong order."], "caution": "The crystal's structure or ground state is in some doubt; see the notes after the results.", "values": {"filled_shells": {"Rb 4p": {"electrons_per_atom": 6.0, "centre_eV": -11.17, "lower_mark_eV": -11.7, "upper_mark_eV": -10.9}, "Ce 5d": {"electrons_per_atom": 2.0, "centre_eV": null, "lower_mark_eV": null, "upper_mark_eV": -1.7}, "Ce 4f": {"electrons_per_atom": 1.1, "centre_eV": -0.84, "lower_mark_eV": -2.2, "upper_mark_eV": 0.0}, "Sn 5s": {"electrons_per_atom": 1.9, "centre_eV": -5.07, "lower_mark_eV": -8.0, "upper_mark_eV": -0.5}, "Sn 5p": {"electrons_per_atom": 1.6, "centre_eV": null, "lower_mark_eV": null, "upper_mark_eV": -2.5}, "S 3p": {"electrons_per_atom": 4.8, "centre_eV": -2.4, "lower_mark_eV": -3.5, "upper_mark_eV": -1.6}}, "states_at_the_fermi_level_per_eV_per_atom": 0.93, "mean_states_per_eV_per_atom_in_ranges_from_the_fermi_level": {"−1.5 to 0 eV": 0.17, "−0.3 to 0 eV": 0.28, "0 to 0.3 eV": 0.28, "0 to 1.5 eV": 1.37}, "shares_at_the_fermi_level_percent": {"Ce 4f": 100}, "states_at_the_fermi_level_per_eV_per_atom_of_its_element": {"Ce 5d": 0.004, "Ce 4f": 5.56, "Sn 5s": 0.0, "Sn 5p": 0.004, "S 3p": 0.004}}, "structure": {"cell": {"a": 7.282, "b": 12.598, "c": 7.9, "beta": 107.81}, "sites": [["Rb", "2a", 0, 0, 0], ["Rb", "4g", 0, 0.3397, 0], ["Ce", "4h", 0, 0.1672, 0.5], ["Sn", "2d", 0, 0.5, 0.5], ["S", "4i", 0.2189, 0, 0.6948], ["S", "8j", 0.2392, 0.3268, 0.6976]], "relaxed_in": "r²SCAN+rVV10", "starting_structure": "a calculated one from the Alexandria database"}, "ground_state": {"method": "r²SCAN+rVV10", "program": "our DFT code", "energy_above_hull_meV_per_atom": 27, "magnetic_order": "antiferromagnetic", "kind_of_order_is_decided_in_this_method": false}, "notes_on_the_results": {"notes": ["Part of Ce 5d lies far down, among the s bands, which pull its lower mark down to −12.2 eV, and can pull its centre too, which comes out at −3.93 eV, so neither is given as a value.", "Part of Sn 5p lies far down, among the s bands, which pull its lower mark down to −12.1 eV, and can pull its centre too, which comes out at −4.19 eV, so neither is given as a value.", "Energies are from the Fermi level, and states are counted down to −12 eV, or −17 for Rb 4p, Ce 5d, Sn 5s, Sn 5p and S 3p. A shell may have gaps between its marks, so its centre is a mean and needn't be a level. Weight in a distant band can pull a mark far out, and the centre too.", "Within 1.5 eV of the Fermi level the density of states, per eV and atom and averaged over about 0.1 eV, is highest (4.27) at +1.20 eV. It stays above half of that from +1.07 to +1.43 eV. Unaveraged, it is under 0.002, as in a gap or a very light band, from about −1.48 to −0.68 eV.", "The remaining notes are on the crystal's structure and ground state.", "The magnetic order is undecided, since the states that were compared may fill their orbitals differently.", "The ground state's Fermi level lies less than 0.1 eV above a gap of about 0.3 eV, with 2 electrons between them for every 24 atoms, and less than 0.1 eV below a gap of about 0.7 eV, with 2 holes between them for every 24 atoms."]}, "run_times": {"this_property": ["Our DFT code, r²SCAN+rVV10 single point with density of states (24 atoms, 80 k-points, 441-point k-mesh for the density of states, spin-polarised): 10 min on 16 vCPUs (Intel Xeon)."]}}